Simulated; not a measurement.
{"formula": "Ti10Ge7", "space_group": "P-31m", "property": "electric field gradients and quadrupole couplings", "method": {"name": "r²SCAN", "program": "dft", "known_error": "In our tests on 74 crystals, none a known magnet or with a U, 83 quadrupole couplings lay typically 10% from the measured ones, but small ones can be far off, and in four salts with nearly degenerate d orbitals Fe's Mössbauer splittings were mostly 1.6 to 3 times too large."}, "notes": ["The gradients are for atoms at rest. Vzz is the tensor's principal value of largest size. A coupling is the size of eQVzz/h, for the isotope's tabulated quadrupole moment Q (Stone, IAEA, INDC(NDS)-0833, 2021). A site's number counts its element's sites in the structure's order.", "The gradients are those of the magnetic state, whose order, uneven filling of the orbitals or slight distortion can give a site a gradient or an asymmetry that the structure's symmetry forbids. Where it makes a site's atoms differ, the largest is given. An NQR line leaves out the hyperfine field of that order, which would split it."], "caution": "Some of these results are doubtful; see the notes after them.", "values": {"sites": {"Ti1": {"Vzz_1e21_V_per_m2": -0.78, "asymmetry": 0.0, "Vzz_axis": "along c (towards a neighbouring Ti)", "isotope": "49Ti", "quadrupole_coupling_size_MHz": 4.65, "highest_NQR_line_MHz": 0.996}, "Ti2": {"Vzz_1e21_V_per_m2": -1.41, "asymmetry": 0.0, "Vzz_axis": "along c (towards a neighbouring Ti)", "isotope": "49Ti", "quadrupole_coupling_size_MHz": 8.4, "highest_NQR_line_MHz": 1.8}, "Ti3": {"Vzz_1e21_V_per_m2": 2.41, "asymmetry": 0.03, "Vzz_axis": "at 86° to its shortest bond (to Ge)", "isotope": "49Ti", "quadrupole_coupling_size_MHz": 14.4, "highest_NQR_line_MHz": 3.08}, "Ge1": {"Vzz_1e21_V_per_m2": -2.85, "asymmetry": 0.0, "isotope": "73Ge", "quadrupole_coupling_size_MHz": 13.5, "highest_NQR_line_MHz": 2.25}, "Ge2": {"Vzz_1e21_V_per_m2": 7.43, "asymmetry": 0.6, "isotope": "73Ge", "quadrupole_coupling_size_MHz": 35.2, "highest_NQR_line_MHz": 5.69}}}, "structure": {"cell": {"a": 7.674, "c": 5.312}, "sites": [["Ti", "2c", "1/3", "2/3", 0], ["Ti", "2d", "1/3", "2/3", 0.5], ["Ti", "6k", 0.266, 0, 0.2621], ["Ge", "1a", 0, 0, 0], ["Ge", "6k", 0.3886, 0, 0.7525]], "relaxed_in": "r²SCAN", "starting_structure": "a guess, made by putting other elements into another crystal's structure, and relaxing or resizing it with learned potentials"}, "ground_state": {"method": "r²SCAN", "program": "dft", "energy_above_hull_meV_per_atom": 5, "magnetic_order": "antiferromagnetic", "kind_of_order_is_decided_in_this_method": false}, "notes_on_the_results": {"notes": ["At Ge1 and Ge2, a coarser mesh of k-points may change the gradient by up to a quarter, or by 0.04 × 10²¹ V/m² where it is small.", "The remaining notes are on the crystal's structure and ground state.", "The magnetic order is undecided, since the lowest states are too close to rank with confidence. Only some starts reach its moments, and DFT often gives such a metal moments that the real one lacks, so this one's may not be real."]}, "run_times": {"this_property": ["r²SCAN single point with electric field gradients, 2 runs (34 atoms, spin-polarised): 4.5 min (144 k-points) and 5.5 min (245 k-points) on 16 vCPUs (AMD EPYC)."]}}